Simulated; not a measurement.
{"formula": "Hf(SeO3)2", "space_group": "P2_1/c", "property": "large polarons", "method": {"name": "r²SCAN, by Fröhlich's model and Feynman's solution of it, from the band masses, the Born charges and the vibrations at Γ", "program": "dft", "known_error": "In our tests on six simple semiconductors and halides, the electrons' coupling lay within 20% of the value that follows from measurements in five (listed by Devreese, arXiv:cond-mat/0004497) and was half of it in CuCl (whose measured phonon we took from memory), and holes, edges of d or f bands and compounds of Pb, Bi or Po weren't tested."}, "notes": ["Spin–orbit coupling is left out. Where an edge is made of the levels of Hf or Se, other than s levels, it can change that carrier's mass severalfold, and the other values change with the mass.", "Masses are in electron masses, at the polar phonons' energy from each band edge, and α is the Fröhlich coupling. The model leaves out short-range forces, which can trap a carrier whatever its α.", "Here k is in the reciprocal vectors of the cell that is given.", "The remaining notes are on the crystal's structure and ground state.", "The gap in r²SCAN is typically 20 to 30% too narrow, by our tests."], "structure": {"cell": {"a": 4.967, "b": 8.664, "c": 7.013, "beta": 110.53}, "sites": [["Hf", "2a", 0, 0, 0], ["Se", "4e", 0.351, 0.1337, 0.6651], ["O", "4e", 0.106, 0.0431, 0.7436], ["O", "4e", 0.241, 0.1802, 0.16], ["O", "4e", 0.3576, 0.6428, 0.6167]], "relaxed_in": "r²SCAN", "starting_structure": "a guess, made by putting other elements into another crystal's structure, and relaxing or resizing it with learned potentials"}, "values": {"electron_frohlich_coupling": 3.91, "electron_polaron_binding_meV": 214, "electron_polaron_mass_m_e": 2.8, "hole_frohlich_coupling": 5.8, "hole_polaron_binding_meV": null, "hole_polaron_mass_m_e": null, "mean_longitudinal_polar_phonon_meV": 52}, "ground_state": {"method": "r²SCAN", "program": "dft", "energy_above_hull_meV_per_atom": 0, "magnetic_order": "none"}, "notes_on_the_results": {"notes": ["ε∞ is 3.40 and ε₀ is 12.2, and 1/ε∞ − 1/ε₀, as a mean over directions, is 0.211. The longitudinal polar modes that screen most lie between 19 and 113 meV. One mean stands for them only roughly.", "Electrons, at Γ: the conductivity mass is 1.0, and α uses ⟨√m⟩² = 1.1. Summed over the polar modes, α is 3.91, and with a mean phonon of 52 meV the length √(ħ/2mω) is 8.3 Å. The polaron is bound by 214 meV, and its mass is 2.8. By direction and band, the masses run from about 0.70 to 2.3 or more, so one mass stands for them only roughly. Another valley at the zone-boundary point k = (0.5, 0.5, −0.5), 0.11 eV further from the gap, is left out.", "Holes, at Γ: the conductivity mass is 2.3, and α uses ⟨√m⟩² = 2.4. Summed over the polar modes, α is 5.80, and with a mean phonon of 52 meV the length √(ħ/2mω) is 5.5 Å. The polaron is bound by 336 meV, and its mass is 23. With the band's anisotropy, the coupling adds to the polaron's mass, to first order, as α = 7.42 would in a round band. By direction and band, the masses run from about 0.95 to 9.9 or more, so one mass stands for them only roughly. The polaron's binding and mass count as no value, since so strongly coupled a carrier may well trap itself and hop, which a large polaron's model doesn't describe.", "Each band within 0.12 eV of an edge is calculated out to 0.4 Å⁻¹ from it, and interpolated smoothly between the calculated directions. The conductivity mass is from the carriers' mean squared speed in those bands, by Boltzmann's weights. Their kT is set to two fifths of the phonons' energy, so that a parabolic band's current would be carried at that energy.", "For the coupling and the range of masses, a band is taken as a parabola in each direction, which understates α and the polaron's mass where it flattens further out. Where it doesn't reach the phonons' energy, the parabola is fitted where it comes nearest to that, and is rough. In the coupling, a split-off band counts by its Boltzmann factor at 300 K, or is left out if it's over 0.04 eV away and flat in some direction. A polaron's mass is the conductivity mass times the factor that Feynman's whole solution gives for the ellipsoid that best fits its band."]}, "run_times": {"this_property": ["r²SCAN DFPT Γ-point phonons, permittivity and Born charges with their ground state (18 atoms, 40 k-points, further k-points of its own for the field's response): 44 s on 16 vCPUs (AMD EPYC).", "r²SCAN single point with band energies (18 atoms, 40 k-points, bands at 105 k-points): 17 s on 16 vCPUs (AMD EPYC).", "r²SCAN single point with band energies, 6 runs (18 atoms, 40 k-points): from 7 s (bands at 10 k-points) to 17 s (bands at 22 k-points) on 4 vCPUs (AMD EPYC), summing to 76 s.", "Together these used 21 vCPU-minutes."]}}